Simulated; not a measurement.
{"formula": "ZrPdAl5", "space_group": "P4/mmm", "property": "electric field gradients and quadrupole couplings", "method": {"name": "r²SCAN", "program": "our DFT code", "known_error": "In our tests on 74 crystals, 83 quadrupole couplings of various elements lay typically 10% from the measured ones, and within 25% four times in five, though small ones can be far off."}, "notes": ["The gradients are for atoms at rest. Vzz is the tensor's principal value of largest size. A coupling is the size of eQVzz/h, for the isotope's tabulated quadrupole moment Q (Stone, IAEA, INDC(NDS)-0833, 2021). A site's number counts its element's sites in the structure's order.", "The gradient at Pd is what is left of large parts that cancel. In our repeats of gradients over 0.3 × 10²¹ V/m² that passed our other checks, our DFT code's and VASP's sizes differed by over a quarter at 3 of 36 sites of Pd and 12 of 55 of Pt."], "caution": "Some of these results are doubtful; see the notes after them.", "structure": {"cell": {"a": 4.22, "c": 6.731}, "sites": [["Zr", "1a", 0, 0, 0], ["Pd", "1b", 0, 0, 0.5], ["Al", "1c", 0.5, 0.5, 0], ["Al", "4i", 0, 0.5, 0.2923]], "relaxed_in": "r²SCAN", "starting_structure": "a calculated one from the Alexandria database"}, "values": {"sites": {"Zr": {"Vzz_1e21_V_per_m2": -2.75, "asymmetry": 0.0, "isotope": "91Zr", "quadrupole_coupling_size_MHz": 11.7, "highest_NQR_line_MHz": 3.51}, "Pd": {"Vzz_1e21_V_per_m2": 2.47, "asymmetry": 0.0, "isotope": "105Pd", "quadrupole_coupling_size_MHz": 39.4, "highest_NQR_line_MHz": 11.8}, "Al1": {"Vzz_1e21_V_per_m2": 1.28, "asymmetry": 0.0, "Vzz_axis": "along c", "isotope": "27Al", "quadrupole_coupling_size_MHz": 4.54, "highest_NQR_line_MHz": 1.36}, "Al2": {"Vzz_1e21_V_per_m2": 3.5, "asymmetry": 0.36, "Vzz_axis": "at right angles to c", "isotope": "27Al", "quadrupole_coupling_size_MHz": 12.4, "highest_NQR_line_MHz": 3.63}}}, "ground_state": {"method": "r²SCAN", "program": "our DFT code", "energy_above_hull_meV_per_atom": 39, "magnetic_order": "none"}, "notes_on_the_results": {"notes": ["By Löwdin's projections, Al1's p orbital along the axis of Vzz holds 0.71 electrons, and the two across it 0.78 each on average; Al2's p orbital along the axis of Vzz holds 0.59 electrons, and the two across it 0.79 each on average. These counts move charge from anions to cations, so they compare only between sites with like neighbours, and to about 0.03 electron. In our tests such counts followed large changes of a gradient, but not always those of about 10%.", "At Zr and Pd, a coarser mesh of k-points may change the gradient by up to a quarter, or by 0.04 × 10²¹ V/m² where it is small."]}, "run_times": {"this_property": ["Our DFT code, r²SCAN single point with electric field gradients (7 atoms, 3,200 k-points): 8 s on 16 vCPUs (AMD EPYC).", "Our DFT code, r²SCAN single point with electric field gradients (7 atoms, 1,536 k-points): 13 s on 4 vCPUs (AMD EPYC).", "Our DFT code, r²SCAN single point (7 atoms, 720 k-points): 10 s on 4 vCPUs (AMD EPYC).", "Together these used 3.7 vCPU-minutes."]}}